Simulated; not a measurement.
{"fragment": "SiCl2", "formula": "SiCl2", "face": "W(110)", "about": "Part of a network of reactions for the thermal atomic layer deposition of W on itself. The slab was cut from the crystal at rev-vdW-DF2's lattice (a = 3.172 Å), and is 6.7 Å thick, with its lowest 50% of atoms held. In rev-vdW-DF2's tests of this slab with Cl, CO and an adatom, a finer k-mesh than the energies' moved an energy of adsorption by up to 0.04 eV (2.1%), a wider cell (where the site was the same) by 0.010 eV (0.5%), and more held layers by 0.02 eV (0.8%), where the percentages are of those energies' mean size.", "method": "Plane-wave PAW DFT. rev-vdW-DF2 made the structures and vibrations, from starts that learned potentials proposed, and r²SCAN+rVV10, optB88-vdW and RPBE are single points on those structures. optB88-vdW is close kin to rev-vdW-DF2, so their agreement shows little, and RPBE has no dispersion, so it binds large fragments too weakly. A star marks what is adsorbed. Each fragment is alone in its cell on a clean face, where a film that grows is crowded and rough. Energies are electronic, with no zero-point energy unless they say so. The slab is W64, with its lowest 32 atoms held, in a cell of 1.14 nm² by 22.5 Å, with a dipole correction. Its k-mesh is 3×3 for structures and 3×3 for energies, which are extrapolated from a Gaussian smearing of 0.2 eV. Each energy had a search for lower electronic states. rev-vdW-DF2's also tested for a magnet, and the other methods have spin only where it found one. Free molecules and solids were relaxed in rev-vdW-DF2 too, in cells and meshes of their own, and each method has one cutoff for them and the slab. Atoms count as bonded within 1.22 times the sum of their covalent radii plus 0.1 Å, and hollows of different stacking aren't told apart. Wavenumbers are with the slab held still, so by the reduced mass the stretch of a bond to one of its atoms is too low, by up to about half where that atom is much the lighter.", "search": "The learned potential PET-MAD relaxed 112 starts, which were made by docking it at random sites. It then tried 64 changes to the lowest. Another learned potential relaxed 144 more starts. DFT relaxed 3 of the proposed structures.", "known_errors": ["Against 9 binding energies of H, O and small molecules on Ru, Rh and Ir, derived from measurements, the mean absolute error was 0.33 eV (29% of the mean size) in rev-vdW-DF2, 0.49 (43%) in r²SCAN+rVV10, 0.33 (29%) in optB88-vdW and 0.29 (25%) in RPBE. In rev-vdW-DF2, all of them were too strong. RPBE's error is mostly that of NH₃ and two alkanes, which it binds too weakly or not at all. In rev-vdW-DF2, 7 differences between them of over 0.2 eV (0.61 on average) were 25% off, and 100% had the right sign. So rev-vdW-DF2 missed our pass mark (0.2 eV and 25%, with differences under 50% off and 85% right in sign). Trends between faces are barely tested. No measured case had a halogen, a precursor or a large ligand, or was on Mo or a compound.", "A random 75 early fragments were searched again, about three times as hard and from another seed. In rev-vdW-DF2 that found a state over 0.1 eV lower (3% of a mean formation energy) in 6 of them, by at most 0.8 eV. The larger ones among them had had about 50 to 65 starts on PET-MAD, where later ones have 112."], "first_starts_that_became_something_else_on_PET-MAD": {"SiCl* + Cl*": 58, "2 Cl* + Si*": 30}, "adsorption_energy_eV": {"reaction": "SiCl2(g) → SiCl2*", "rev-vdW-DF2": -3.08, "r²SCAN+rVV10": -3.59, "optB88-vdW": -2.96, "RPBE": -2.14, "range": "1.45 eV, 49% of their mean size (0.63 eV without RPBE)", "signs": "agree"}, "formation_energy_eV": {"reaction": "2 HCl(g) + SiH4(g) → SiCl2* + 3 H2(g)", "rev-vdW-DF2": -3.28, "r²SCAN+rVV10": -3.51, "optB88-vdW": -3.21, "RPBE": -2.22, "range": "1.29 eV, 42% of their mean size (0.30 eV without RPBE)", "signs": "agree"}, "desorption": {"about": "Whole, by detailed balance with an ideal gas, assuming that every collision sticks with no barrier, on 15 sites a nm². It may react sooner. The adsorbate's atoms vibrate harmonically on a rigid slab, with imaginary modes and those under 50 cm⁻¹ raised to that, which understates the entropy of what is loosely bound.", "°C": [200, 300, 400], "rev-vdW-DF2_zero_point_change_on_adsorbing_eV": 0.03, "free_energy_of_adsorption_at_10_Pa_eV": {"rev-vdW-DF2": [-1.77, -1.51, -1.25], "r²SCAN+rVV10": [-2.28, -2.02, -1.76], "optB88-vdW": [-1.64, -1.38, -1.12], "RPBE": [-0.82, -0.56, -0.31]}, "log10_rate_constant_per_s": {"rev-vdW-DF2": [-14.9, -9.4, -5.5], "r²SCAN+rVV10": [-20.3, -13.9, -9.3], "optB88-vdW": [-13.6, -8.3, -4.6], "RPBE": [-4.9, -1.1, 1.5], "range": [15.4, 12.8, 10.8], "range_without_RPBE": [6.7, 5.6, 4.7]}}, "in_rev-vdW-DF2": {"bonded": "Cl to 1 W (×2); Si to 3 W", "bonds_to_the_slab_Å": {"Cl1–W(s)": [2.6], "Si2–W(s)": [2.43, 2.69, 2.79], "Cl3–W(s)": [2.62]}, "own_bonds_Å": {"Cl1–Si2": 2.21, "Si2–Cl3": 2.26}, "bader_charge_e": -0.64, "bader_charges_e": {"Cl1": -0.67, "Si2": 0.69, "Cl3": -0.66}, "work_function_eV": {"clean": 5.02, "with_it": 4.85}, "d_band_centre_of_the_bonded_atoms_when_clean_eV": 0.0, "largest_move_of_a_slab_atom_Å": 0.09, "wavenumbers_cm-1": "66 84 96 138 150 164 238 307 402", "poses_and_their_eV_above_it_on_the_structures_mesh": [["Cl to 1 W (×2); Si to 3 W", 0.0], ["Cl to 1 W (×2); Si to 3 W", 0.13]], "structure_Å": "Cl1 0.00 0.00 2.67; Si2 -1.71 -1.24 2.02; Cl3 -3.28 0.25 2.67; W(s) -0.21 0.09 0.08; W(s) -3.01 0.09 0.06; W(s) -2.08 -2.58 0.02"}, "doubts": ["Some of these results are doubtful; see the notes after them."], "notes_on_the_results": {"doubts": ["In DFT 1 of its 3 starts didn't stay whole, and the lowest of those became SiCl* + Cl*, so this minimum may be a high and short-lived one, whose energy is no guide to how strongly the face binds it."]}, "run_times": ["a search for a fragment's poses with the learned potential PET-MAD (67 atoms): 489 s on 16 vCPUs (Intel Xeon).", "relaxations with a learned potential, and not DFT (67 atoms): 24 s on one shared H100.", "rev-vdW-DF2 relaxation of a slab, 4 runs (64 to 67 atoms): 78 to 338 s each on 16 vCPUs (AMD EPYC, Intel Xeon).", "rev-vdW-DF2 single point on a slab, with a search for lower electronic states, 3 runs (64 to 67 atoms): 35 to 353 s each on 16 vCPUs (AMD EPYC, Intel Xeon).", "r²SCAN+rVV10 single point on a slab, with a search for lower electronic states, 2 runs (64 to 67 atoms): 125 to 196 s each on 16 vCPUs (AMD EPYC, Intel Xeon).", "optB88-vdW single point on a slab, with a search for lower electronic states, 2 runs (64 to 67 atoms): 47 to 75 s each on 16 vCPUs (AMD EPYC).", "RPBE single point on a slab, with a search for lower electronic states, 2 runs (64 to 67 atoms): 36 to 51 s each on 16 vCPUs (AMD EPYC).", "rev-vdW-DF2 force constants of an adsorbate by finite differences in the DFT code (67 atoms): 381 s on 16 vCPUs (AMD EPYC)."]}